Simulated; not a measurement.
{"formula": "CaAg4Au4", "space_group": "I4/mmm", "property": "optical response and colour of a metal", "method": {"name": "r²SCAN", "program": "dft", "known_error": "In our tests on 21 metals, its reflectance near 633 nm missed the measured one by 4 percentage points in the median, but by 19 to 28 in copper, TiN and AuAl₂, and in an earlier test by 38 in VN."}, "notes": ["The spectrum is that of independent particles, without local fields or spin–orbit coupling. The free electrons' damping isn't calculated, but taken as 0.1 eV. The transitions between bands are smeared by 0.1 eV, and their lifetimes, which would smooth peaks and dips, are left out.", "A reflectance is a flat surface's at normal incidence, and the colour is that of its mirror reflection in daylight. They and ε are means over polarisations. The film is free-standing and has that mean ε, and the sunlight is AM1.5G. The sphere is far smaller than the wavelength, and a value for a range is a mean over photon energy.", "r²SCAN puts the filled d bands of Ag and Au too high, so any transitions from them begin too low, in a true metal by some tenths of an eV.", "The lowest plasmon is taken as the first energy at which ε₁ rises through zero with an ε₂ under 2, or under 5 if that zero is sharp."], "structure": {"cell": {"a": 8.831, "c": 4.245}, "sites": [["Ca", "2a", 0, 0, 0], ["Ag", "8i", 0.3392, 0, 0], ["Au", "8h", 0.33, 0.33, 0]], "relaxed_in": "r²SCAN", "starting_structure": "a calculated one from the Alexandria database"}, "values": {"unscreened_plasma_energy_of_free_electrons_eV": 6.39, "least_unscreened_plasma_energy_over_polarisations_eV": 5.58, "polarisation_of_plasmon_and_onset": "across c", "lowest_plasmon_eV": null, "interband_onset_eV": null, "reflectance_percent": {"450 nm": 62, "550 nm": 73, "633 nm": 77, "650 nm": 77}, "permittivity_at_633_nm": {"ε1": -14, "ε2": 10}, "interband_ε2": {"0.5 eV": 68, "0.75 eV": 36, "1 eV": 25, "1.25 eV": 20, "1.5 eV": 14, "2 eV": 8.9, "3 eV": 3.9, "5 eV": 5.3}, "plasmonic_quality_−ε1/ε2_at_633_nm": 1.4, "colour_CIELAB": {"L*": 89, "a*": -2, "b*": 10, "C*": 11}, "sunlight_absorbed_by_an_opaque_piece_percent": 25, "daylight_through_a_10_nm_film_percent": 41, "width_of_hyperbolic_range_eV": 0.0, "absorption_of_a_small_sphere_in_water_um2_per_um3": {"400 to 700 nm": 37, "700 to 1350 nm": 3.2}, "mean_interband_ε2_from_800_to_2500_nm": 28}, "ground_state": {"method": "r²SCAN", "program": "dft", "energy_above_hull_meV_per_atom": 74, "magnetic_order": "none"}, "notes_on_the_results": {"notes": ["The free electrons' plasma energy is 6.39 eV (6.8 across c and 5.6 along c). The plasmon is given for light polarised across c, where the crystal conducts best. That polarisation's ε₁ first rises through zero at 3.42 eV, but with an ε₂ of 5.3 that is too damped to count as a plasmon. That polarisation has no plasmon up to 23 eV.", "Up to 8 eV, the mean ε₂ of the transitions between bands has a local peak of 6.0 at 4.4 eV. For light polarised across c, the ε₂ of the transitions between bands is already over 1 at 0.3 eV, the lowest energy that is looked at, so no onset is given.", "At 633 nm, by axis, ε is −16 + 7.8i across c and −11 + 14i along c. Depending on the polarisation, it reflects 81% across c and 68% along c, a contrast of 13 points.", "Between 0.5 and 5 eV, a small sphere of it in water absorbs with its most prominent peak at 2.88 eV, where its cross-section for each volume is 84 μm² per μm³ and ε is −3.2 + 3.1i for the polarisation that absorbs most. The sphere's plasmon needs ε₁ near −3.5 and a small ε₂.", "From 3.91 eV to 4.42 eV, ε₁ is negative for one polarisation and positive for another, and that is the widest of several such stretches. But to count as hyperbolic it has to be larger in size than ε₂ in both, and no such range is 0.05 eV wide. Within that stretch it comes nearest at 4.16 eV, where ε is 0.37 + 5.8i across c and −0.53 + 6.2i along c."]}, "run_times": {"this_property": ["r²SCAN single point with independent-particle optics (9 atoms, 360 k-points, 137 bands, k·p interpolation between the k-points): 2.0 min on 4 vCPUs (Intel Xeon)."]}}